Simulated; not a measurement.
{"formula": "Ca2MgMoO6", "space_group": "C2/m", "property": "relaxed structure and formation energy", "method": {"name": "r²SCAN", "program": "dft", "known_error": "On oxides and halides in our tests, it missed measured formation enthalpies by 0.07 eV per atom and volumes by 1% on average. Its competing phases and elements may have used any of our builds. Put on one zero, their energies agreed within 0.13 meV per atom in nine of ten, but about one magnetic run in fifty ended in another state."}, "notes": ["A learned potential took the relaxation's first steps, and DFT finished it. No distortion of lower symmetry was looked for, except any that an order of spins or orbitals brings, so the crystal may be unstable against one.", "The hull is built from a list of measured and predicted phases of these elements, in the same method. Most of those were relaxed by a learned potential and then loosely by DFT, which in a few left the potential's cell as it was.", "In our tests the cohesive energies of 22 transition metals missed by 0.4 eV per atom on average, and a compound carries its elements' errors in proportion.", "A label such as O1 counts that element's sites, in the structure's order.", "The formation energy is relative to fcc Ca, hcp Mg, bcc Mo and O₂ molecules.", "The gap in r²SCAN is typically 20 to 30% too narrow, by our tests."], "values": {"formation_energy_eV_per_atom": -2.871, "energy_above_hull_meV_per_atom": 20, "cohesive_energy_eV_per_atom": 5.73, "band_gap_eV": 2.72, "gap_is_direct": true, "least_direct_gap_eV": 2.72, "density_g_per_cm3": 4.26, "volume_Å3_per_atom": 11.55, "magnetic_order": "none", "dimensions_of_bonding": 3, "is_polar": false, "nearest_neighbours_Å": {"Mo–O": 1.91, "Mg–O": 2.04, "Ca–O": 2.31}, "neighbours": {"Ca": "12 O (5 at 2.31 to 2.42 and 7 at 2.81 to 3.17 Å) [distorted CaO₁₂ cuboctahedron]", "Mg": "6 O (4 at 2.04 and 2 at 2.08 Å) [MgO₆ octahedron, angles 87 to 93°]", "Mo": "6 O at 1.91 Å [MoO₆ octahedron]", "O1": "1 Mo at 1.91 Å, 1 Mg at 2.08 Å and 3 Ca (1 at 2.31 and 2 at 2.81 Å)", "O2": "1 Mo at 1.91 Å, 1 Mg at 2.04 Å and 4 Ca (2 at 2.41 to 2.42 and 2 at 3.05 to 3.09 Å)"}, "shortest_distances_of_other_pairs_Å": {"Ca–Mo": 3.27, "Ca–Mg": 3.28, "Ca–Ca": 3.75, "Mg–Mo": 3.85}, "lowest_mixture_of_other_formulas": [{"formula": "Ca3MoO6", "space_group": "R-3", "share_of_atoms": 0.5, "formation_energy_eV_per_atom": -2.941, "structure_is_from": "Alexandria"}, {"formula": "CaMoO4", "space_group": "I4_1/a", "share_of_atoms": 0.3, "formation_energy_eV_per_atom": -2.755, "structure_is_from": "the Materials Project"}, {"formula": "MgO", "space_group": "Fm-3m", "share_of_atoms": 0.2, "formation_energy_eV_per_atom": -2.973, "structure_is_from": "the Materials Project"}], "energy_above_that_mixture_meV_per_atom": 20}, "structure": {"cell": {"a": 9.425, "b": 5.474, "c": 5.479, "beta": 125.19}, "sites": [["Ca", "4i", 0.2498, 0, 0.7332], ["Mg", "2a", 0, 0, 0], ["Mo", "2d", 0, 0.5, 0.5], ["O", "4i", 0.2617, 0, 0.1668], ["O", "8j", 0.052, 0.2561, 0.312]], "relaxed_in": "r²SCAN", "before_relaxation": {"source": "a calculated one from the Alexandria database", "space_group": "C2/m", "cell": {"a": 9.568, "b": 5.554, "c": 5.535, "beta": 125.06}, "sites": [["Ca", "4i", 0.25, 0, 0.731], ["Mg", "2a", 0, 0, 0], ["Mo", "2d", 0, 0.5, 0.5], ["O", "4i", 0.2623, 0, 0.1632], ["O", "8j", 0.0541, 0.2555, 0.3133]]}}, "notes_on_the_results": {"notes": ["Through its 12 O, Ca shares faces with 6 Ca, 4 Mg and 4 Mo, and corners with 12 Ca. Through its 6 O, Mg shares faces with 8 Ca, and corners with 6 Mo. Through its 6 O, Mo shares faces with 8 Ca, and corners with 6 Mg.", "Another structure of this formula, one from Alexandria in space group P2_1/c, lies 20 meV per atom below the crystal. That structure has a formation energy of −2.891 eV per atom and 11.5 Å³ per atom, and is listed with 20 atoms in its primitive cell. On its own mesh of k-points, that structure's gap is 3.0 eV in r²SCAN.", "No moments survive from a start with parallel spins.", "The band gap is direct, at the zone-boundary point k = (1, 0, 0). Here k is in the reciprocal axes of the conventional cell."]}, "run_times": {"relaxation_and_ground_state": ["The learned potential PET-MAD, first guess at the structure, which DFT may not use (10 atoms): 8 s on 4 vCPUs (Intel Xeon).", "r²SCAN single point, 2 runs (10 atoms): 13 s (72 k-points, spin-polarised) and 19 s (7×7×7 k-mesh) on 4 vCPUs.", "r²SCAN relaxation (10 atoms, 72 k-points, 4 steps): 8 s on 4 vCPUs (AMD EPYC).", "r²SCAN single point with band energies, 2 runs (10 atoms, 72 k-points): 8 s (bands at 27 k-points) and 15 s (bands at 143 k-points) on 4 vCPUs (AMD EPYC).", "Together these used 4.7 vCPU-minutes."]}}